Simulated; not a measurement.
{"formula": "C32H28N10O4S2", "space_group": "P-1", "property": "relaxed structure and formation energy", "method": {"name": "r²SCAN+rVV10", "program": "dft", "known_error": "On molecular and organic crystals with hydrogen in our tests, none with a Hubbard U, it put 14 formation energies 0.1 eV per atom below their measured enthalpies, and made volumes 5% too small, on average. Its competing phases and elements may have used any of our builds. Put on one zero, their energies agreed within 0.13 meV per atom in nine of ten, but about one magnetic run in fifty ended in another state."}, "notes": ["DFT took every step of the relaxation. No distortion of lower symmetry was looked for, except any that an order of spins or orbitals brings, so the crystal may be unstable against one.", "The hull is built from a list of measured and predicted phases of these elements, in the same method. Most of those were relaxed by a learned potential and then loosely by DFT, which in a few left the potential's cell as it was.", "The formation energy leaves out zero-point energy, which matters with so much hydrogen, and in our tests those of compounds rich in N–H bonds lay 0.06 to 0.19 eV per atom below their measured enthalpies.", "The cohesive energy is relative to free atoms, and not to free molecules.", "An organic compound can lie far above the hull and still keep, since its bonds change only over high barriers.", "The groups are judged by their atoms' distances, and leave out bonds to metals.", "A label such as C1 counts that element's sites, in the structure's order.", "The formation energy is relative to graphite, H₂ molecules, O₂ molecules, N₂ molecules and orthorhombic S₈.", "Our list of phases has no other structure of this formula, so none was compared.", "In a crystal of molecules, the gap in r²SCAN+rVV10 was typically 35 to 45% narrower than by G₀W₀ in our tests."], "structure": {"cell": {"a": 5.536, "b": 7.968, "c": 17.574, "alpha": 81.03, "beta": 84.57, "gamma": 78.04}, "sites": [["C", "2i", 0.0274, 0.2657, 0.4835], ["C", "2i", 0.052, 0.621, 0.7645], ["C", "2i", 0.0514, 0.0828, 0.6056], ["C", "2i", 0.0605, 0.7649, 0.798], ["C", "2i", 0.1614, 0.1291, 0.5323], ["C", "2i", 0.1792, 0.8253, 0.3729], ["C", "2i", 0.2034, 0.6519, 0.4898], ["C", "2i", 0.2418, 0.5576, 0.7106], ["C", "2i", 0.2649, 0.8453, 0.7807], ["C", "2i", 0.2928, 0.3349, 0.0165], ["C", "2i", 0.3558, 0.8623, 0.9607], ["C", "2i", 0.3743, 0.3747, 0.9401], ["C", "2i", 0.3928, 0.7141, 0.0821], ["C", "2i", 0.3979, 0.0391, 0.509], ["C", "2i", 0.4453, 0.6415, 0.6939], ["C", "2i", 0.4576, 0.7824, 0.7292], ["H", "2i", 0.0402, 0.0502, 0.9336], ["H", "2i", 0.0933, 0.1838, 0.1635], ["H", "2i", 0.105, 0.4427, 0.2221], ["H", "2i", 0.1006, 0.3067, 0.4259], ["H", "2i", 0.1181, 0.3405, 0.7002], ["H", "2i", 0.1459, 0.9766, 0.6449], ["H", "2i", 0.1139, 0.3987, 0.0394], ["H", "2i", 0.2651, 0.8568, 0.3157], ["H", "2i", 0.2652, 0.4689, 0.8992], ["H", "2i", 0.3089, 0.5459, 0.527], ["H", "2i", 0.3119, 0.6933, 0.1406], ["H", "2i", 0.3754, 0.3741, 0.6404], ["H", "2i", 0.3854, 0.1541, 0.2834], ["H", "2i", 0.4067, 0.4081, 0.3465], ["O", "2i", 0.0504, 0.1635, 0.7975], ["O", "2i", 0.5064, 0.0794, 0.7998], ["N", "2i", 0.2131, 0.988, 0.9124], ["N", "2i", 0.2235, 0.4244, 0.6734], ["N", "2i", 0.2559, 0.8318, 0.033], ["N", "2i", 0.3067, 0.6941, 0.4194], ["N", "2i", 0.4247, 0.2173, 0.0669], ["S", "2i", 0.2676, 0.0343, 0.8181]], "relaxed_in": "r²SCAN+rVV10", "before_relaxation": {"source": "a measured one from the Crystallography Open Database", "space_group": "P-1", "cell": {"a": 5.734, "b": 8.057, "c": 18.163, "alpha": 78.44, "beta": 81.65, "gamma": 77.01}, "sites": [["C", "2i", 0.0316, 0.2594, 0.4854], ["C", "2i", 0.0552, 0.615, 0.764], ["C", "2i", 0.0578, 0.0824, 0.6055], ["C", "2i", 0.0595, 0.753, 0.7971], ["C", "2i", 0.1652, 0.1268, 0.5329], ["C", "2i", 0.1668, 0.8293, 0.3727], ["C", "2i", 0.1932, 0.6611, 0.488], ["C", "2i", 0.246, 0.5526, 0.7123], ["C", "2i", 0.2596, 0.8297, 0.7815], ["C", "2i", 0.3083, 0.3367, 0.017], ["C", "2i", 0.3485, 0.8524, 0.9593], ["C", "2i", 0.3767, 0.3556, 0.9408], ["C", "2i", 0.4013, 0.7373, 0.0816], ["C", "2i", 0.4017, 0.0382, 0.5085], ["C", "2i", 0.4465, 0.6324, 0.6975], ["C", "2i", 0.4538, 0.7679, 0.7319], ["H", "2i", 0.062, 0.01, 0.9264], ["H", "2i", 0.071, 0.2049, 0.1702], ["H", "2i", 0.0767, 0.4384, 0.2239], ["H", "2i", 0.0942, 0.2941, 0.436], ["H", "2i", 0.137, 0.367, 0.6916], ["H", "2i", 0.1381, 0.9928, 0.6393], ["H", "2i", 0.1599, 0.3996, 0.0337], ["H", "2i", 0.2335, 0.8606, 0.3234], ["H", "2i", 0.278, 0.4276, 0.906], ["H", "2i", 0.2799, 0.5735, 0.521], ["H", "2i", 0.3479, 0.7263, 0.1328], ["H", "2i", 0.367, 0.388, 0.6502], ["H", "2i", 0.4116, 0.1816, 0.278], ["H", "2i", 0.424, 0.4073, 0.3361], ["O", "2i", 0.0494, 0.1439, 0.7973], ["O", "2i", 0.4892, 0.0586, 0.7987], ["N", "2i", 0.1992, 0.9645, 0.9097], ["N", "2i", 0.2324, 0.4254, 0.6749], ["N", "2i", 0.2596, 0.8429, 0.0322], ["N", "2i", 0.2956, 0.7013, 0.4178], ["N", "2i", 0.4431, 0.2331, 0.0686], ["S", "2i", 0.2582, 0.0148, 0.8177]]}}, "values": {"formation_energy_eV_per_atom": -0.068, "energy_above_hull_meV_per_atom": 255, "cohesive_energy_eV_per_atom": 5.04, "band_gap_eV": 2.06, "gap_is_direct": true, "least_direct_gap_eV": 2.06, "density_g_per_cm3": 1.51, "volume_Å3_per_atom": 9.84, "magnetic_order": "none", "covalent_groups_of_non_metals_per_formula_unit": {"C12H8N2": 1, "C10H10N4O2S": 2}, "dimensions_of_bonding": 0, "is_polar": false, "nearest_neighbours_Å": {"H–N": 1.01, "C–H": 1.08, "C–C": 1.21, "C–N": 1.33, "O–S": 1.44}, "neighbours": {"C1, C2, C3, C4, C12, C15 and C16": "1 H at 1.08 to 1.09 Å and 2 C at 1.38 to 1.41 Å (C–C–C 116 to 121°)", "C5": "3 C (2 at 1.40 and 1 at 1.41 Å)", "C6, C7, C10 and C13": "1 H at 1.08 to 1.09 Å, 1 N at 1.33 to 1.34 Å and 1 C at 1.38 to 1.39 Å (N–C–C 122 to 124°)", "C8": "1 N at 1.36 Å and 2 C at 1.41 Å", "C9": "2 C at 1.40 Å (120° apart) and 1 S at 1.74 Å", "C11": "3 N (1 at 1.33, 1 at 1.34 and 1 at 1.37 Å)", "C14": "2 C at 1.21 and 1.41 Å (178° apart)", "H1 and H12": "1 N at 1.02 to 1.05 Å, facing 1 N at 1.81 to 1.98 Å (N–H···N 171 to 177°)", "H2, H3, H4, H6, H7, H8, H9, H10, H11, H13 and H14": "1 C at 1.08 to 1.09 Å", "H5": "1 N at 1.01 Å, facing 1 O at 2.10 Å (N–H···O 148°)", "O1 and O2": "1 S at 1.44 to 1.45 Å", "N1": "1 H at 1.05 Å, 1 C at 1.37 Å and 1 S at 1.65 Å (C–N–S 126°)", "N2": "2 H at 1.01 and 1.02 Å (117° apart) and 1 C at 1.36 Å", "N3, N4 and N5": "2 C at 1.33 to 1.34 Å (116 to 117° apart)", "S": "2 O at 1.44 and 1.45 Å (119° apart), 1 N at 1.65 Å and 1 C at 1.74 Å"}, "lowest_mixture_of_other_formulas": [{"formula": "C", "share_of_atoms": 0.377}, {"formula": "NH4CH2O2N", "space_group": "Ibam", "share_of_atoms": 0.289, "formation_energy_eV_per_atom": -0.731, "structure_is_from": "the Materials Project"}, {"formula": "(NH4)2S", "space_group": "Fm-3m", "share_of_atoms": 0.229, "formation_energy_eV_per_atom": -0.377, "structure_is_from": "OQMD"}, {"formula": "C3H6N6", "space_group": "P2_1/c", "share_of_atoms": 0.088, "formation_energy_eV_per_atom": -0.23}, {"formula": "(NH4)2S5", "space_group": "P2_1/c", "share_of_atoms": 0.016, "formation_energy_eV_per_atom": -0.3, "structure_is_from": "the Materials Project"}], "energy_above_that_mixture_meV_per_atom": 255}, "measured": ["Measured at 100 K: a = 5.734 Å, b = 8.057 Å, c = 18.163 Å, α = 78.44°, β = 81.65° and γ = 77.01° (Elacqua et al., Crystal Growth & Design, 2013; COD 4507413). The relaxed volume is 6.2% smaller. In the measured cell, the relaxed fractional coordinates put every atom but H within 0.24 Å of its measured place, and every H within 0.37 Å. A measured place of H is often rough, above all where it was found with X-rays, which hardly see H and put it too near the atom that it is bonded to."], "notes_on_the_results": {"notes": ["Its volume ends 6% smaller than in the measured structure from which it began. The calculation leaves out thermal and zero-point expansion.", "The strongest bonds, judged by their lengths, form separate C₁₀H₁₀O₂N₄S and C₁₂H₈N₂ groups, and the shortest contact between those is H–N at 1.81 Å. That joins two of one kind of part, and not parts of different kinds. Between atoms other than H it is N–N at 2.85 Å.", "No moments survive from a start with parallel spins.", "The band gap is direct, at the zone-boundary point k = (0.5, 0.5, 0.5). The valence bands are as high at the zone-boundary point k = (0, 0.5, 0), to within 0.01 eV. Here k is in the reciprocal axes of the conventional cell."]}, "run_times": {"relaxation_and_ground_state": ["The learned potential PET-MAD, first guess at the structure, which DFT may not use (76 atoms): 58 s on 4 vCPUs (AMD EPYC).", "r²SCAN+rVV10 single point, 2 runs (76 atoms, 16 k-points, spin-polarised): 17 s each on 16 vCPUs (AMD EPYC).", "r²SCAN+rVV10 relaxation, 6 runs (76 atoms): from 11 s (16 k-points, 2 steps) to 71 s (12 k-points, 11 steps) on 16 vCPUs, summing to 3.9 min.", "r²SCAN+rVV10 single point with band energies, 3 runs (76 atoms, 16 k-points): from 23 s (bands at 60 k-points) to 24 s (bands at 30 k-points) on 16 vCPUs (AMD EPYC), summing to 71 s.", "Together these used 94 vCPU-minutes."]}}